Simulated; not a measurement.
{"formula": "Mn4Ta2O9", "space_group": "P-3c1", "property": "lattice thermal conductivity", "of": {"temperature_K": 600}, "method": {"name": "the phonons' Boltzmann equation with three-phonon, four-phonon and isotope scattering but none by spins, and wave-like tunnelling between branches, on forces from r²SCAN+U", "program": "The DFT code, phono3py 4.13 and FourPhonon 1.3, with our own scripts for the force constants", "known_error": "In our test of r²SCAN near 300 K on 7 crystals with such strongly damped phonons, it was typically a factor of 1.4 from the measured value, and mostly too low. None of those was a metal or a magnet, or held hydrogen."}, "notes": ["The crystal is taken as perfectly ordered, and any mixing of its elements on one kind of site, as in a solid solution, would usually lower the conductivity, and greatly if their masses differ widely.", "The conductivity is a mean over directions, for the perfect lattice as it is at 0 K, whether or not that survives to this temperature.", "The force constants were fitted to the forces in 48 randomly displaced supercells, with Born charges found by perturbation theory with PBEsol+U, on the crystal as relaxed in that, with a U of 3.9 eV on Mn.", "The forces are those of the antiferromagnetic state that was calculated, at 0 K. Heat that the spins carry is left out, and so is their scattering of phonons. That scattering would lower the lattice's part, above all where the spins are disordered. In our test at 300 K, MnF₂, MnO and MnTe, and NiO and Fe₂O₃ with a U, came out at 0.7 to 1.4 times their measured conductivities, but Cr₂O₃ at 3.4 times.", "The strongest bonds set the cubic forces' share, which says little of a loosely held atom.", "The carriers' medians are weighted by the heat that each mode carries, and that of the free path needn't be the product of the other two. These medians follow whichever modes still carry the heat, so more scattering can raise them.", "Branches are counted from the lowest at each wavevector.", "The phonons' mesh has 147 wavevectors, and a listed mode's share of the heat is that of all its equivalent wavevectors together. The modes nearest Γ also stand for the longer waves that the mesh misses, so their shares, and those of the lowest frequencies, depend on the mesh.", "Tunnelling between branches is in the conductivity, and is left out of the shares of the heat and of the medians.", "The grains' walls are taken to scatter every phonon.", "An element's sites are numbered in the order in which the structure lists them.", "The heat capacity and the diffusivity too are the vibrations' alone.", "Wavevectors q are in the reciprocal axes of the conventional cell.", "The values leave out spin–orbit coupling.", "The remaining notes are on the crystal's structure and ground state.", "In our tests on oxides of divalent Mn or Ni, the gap in r²SCAN with a U was mostly too narrow, by up to 1.8 eV.", "r²SCAN+U can choose the wrong magnetic order, or give one to a crystal that really has none."], "caution": "Some of these results are doubtful; see the notes after them.", "values": {"conductivity_W_per_m_K": 2.3, "conductivity_by_axis_W_per_m_K": {"a": 2.2, "b": 2.2, "c": 2.4}, "isotopically_pure_conductivity_W_per_m_K": 2.3, "conductivity_in_100_nm_grains_W_per_m_K": 2.0, "frequency_below_which_heat_is_carried_in_100_nm_grains_cm-1": {"50%": 62, "90%": 200}, "percent_of_heat_by_the_lowest_three_branches_in_100_nm_grains": 46, "lattice_thermal_diffusivity_mm2_per_s": 0.69, "isochoric_heat_capacity_MJ_per_m3_K": 3.3, "heat_carriers": {"median_free_path_nm": 14, "median_speed_km_per_s": 2.7, "median_lifetime_ps": 3.4, "percent_of_heat_capacity_that_carries_half_the_heat": 0.6}, "frequency_below_which_heat_is_carried_cm-1": {"50%": 57, "90%": 178}, "percent_of_heat_by_frequency_cm-1": {"0 to 50": 39, "50 to 100": 42, "100 to 150": 6, "150 to 200": 4, "200 to 250": 1, "250 to 300": 2, "300 to 350": 1, "over 350": 5}, "percent_of_heat_by_branch": {"1": 16, "2": 28, "3": 6, "4": 10, "5": 15, "6": 1, "7 to 90": 24}, "modes_that_carry_the_most_heat": [{"branch": 2, "at": "q = (1/7, 0, 0)", "equivalent_wavevectors": 6, "frequency_cm-1": 30, "speed_km_per_s": 2.9, "lifetime_ps": 15, "percent_of_heat": 7.2}, {"branch": 5, "at": "q = (0, 0, 1/3)", "equivalent_wavevectors": 2, "frequency_cm-1": 45, "speed_km_per_s": 5.7, "lifetime_ps": 12, "percent_of_heat": 6.4}, {"branch": 2, "at": "q = (0, 1/7, 1/3)", "equivalent_wavevectors": 6, "frequency_cm-1": 41, "speed_km_per_s": 2.9, "lifetime_ps": 14, "percent_of_heat": 6.0}, {"branch": 2, "at": "q = (1/7, 0, 1/3)", "equivalent_wavevectors": 6, "frequency_cm-1": 39, "speed_km_per_s": 3.0, "lifetime_ps": 12, "percent_of_heat": 5.4}, {"branch": 1, "at": "q = (0, 1/7, 1/3)", "equivalent_wavevectors": 6, "frequency_cm-1": 39, "speed_km_per_s": 2.9, "lifetime_ps": 10, "percent_of_heat": 4.2}, {"branch": 4, "at": "q = (1/7, 0, 0)", "equivalent_wavevectors": 6, "frequency_cm-1": 62, "speed_km_per_s": 4.9, "lifetime_ps": 2.8, "percent_of_heat": 4.0}, {"branch": 5, "at": "q = (1/7, 0, 1/3)", "equivalent_wavevectors": 6, "frequency_cm-1": 73, "speed_km_per_s": 4.8, "lifetime_ps": 3.3, "percent_of_heat": 3.8}, {"branch": 5, "at": "q = (0, 1/7, 1/3)", "equivalent_wavevectors": 6, "frequency_cm-1": 69, "speed_km_per_s": 4.9, "lifetime_ps": 2.8, "percent_of_heat": 3.3}], "heat_capacity_weighted_anharmonic_linewidth_percent_of_frequency": 6.9, "cubic_forces_at_classical_thermal_displacements_percent_of_harmonic": 24, "four_phonon_percent_of_heat_carrying_phonons_scattering": 14, "tunnelling_percent_of_conductivity": 31}, "structure": {"cell": {"a": 5.324, "c": 14.351}, "sites": [["Mn", "4d", "1/3", "2/3", 0.0185], ["Mn", "4d", "1/3", "2/3", 0.3036], ["Ta", "4c", 0, 0, 0.1432], ["O", "6f", 0.2769, 0, 0.25], ["O", "12g", 0.0274, 0.3353, 0.9139]], "relaxed_in": "r²SCAN+U (U = 1.7 eV on Mn)", "starting_structure": "a calculated one from the Materials Project"}, "ground_state": {"method": "r²SCAN+U", "program": "dft", "energy_above_hull_meV_per_atom": 0, "magnetic_order": "antiferromagnetic"}, "notes_on_the_results": {"notes": ["The conductivity would be 13% higher without four-phonon scattering, and unchanged in the relaxation-time approximation.", "Our own correction for the longest sound waves, which phono3py's mesh samples poorly, gives 13% of the conductivity.", "Tunnelling isn't calculated again for the mean values without four-phonon scattering, with one isotope of each element and in grains, but is held at 0.71 W/(m K).", "By the fitted force constants, the lowest optical mode at Γ is 61 cm⁻¹, moving the atoms mostly perpendicular to c, with 54% of its kinetic energy on Ta, 27% on Mn (25% on Mn2) and 19% on O; and the lowest mode of the waves that double the cell, at A, is 30 cm⁻¹, moving the atoms mostly perpendicular to c, with 50% of its kinetic energy on Ta, 30% on Mn (15% on Mn1 and 15% on Mn2) and 19% on O (13% on O2). Under 40 cm⁻¹ the fit can be off by tens of cm⁻¹, and can hide a weak instability.", "At 600 K its phonons are strongly damped. Heat then also shifts their frequencies, which is left out, and can change the value by a third or more.", "A separate calculation of its harmonic spectrum, by frozen waves, found no imaginary mode at its own wavevectors."]}, "run_times": {"this_property": ["Drawing of randomly displaced supercells: 2 s on 4 vCPUs (Intel Xeon).", "r²SCAN+U single point, 31 runs (spin-polarised): from 13 s (90 atoms, 3 k-points) to 2.1 min (150 atoms, 3 k-points) on 16 vCPUs, summing to 22 min.", "r²SCAN+U single point, 6 runs (spin-polarised): from 4 s (150 atoms, 2 k-points) to 5 s (150 atoms, 2×2×2 k-mesh) on one H100 GPU, summing to 26 s.", "r²SCAN+U single point, 15 runs (spin-polarised): from 40 s (90 atoms, 3 k-points) to 5.5 min (150 atoms, 3 k-points) on 4 vCPUs, summing to 31 min.", "PBEsol+U single point, 2 runs (30 atoms, spin-polarised): 19 s (36 k-points) and 57 s (144 k-points) on 4 vCPUs.", "PBEsol+U relaxation (30 atoms, 36 k-points, spin-polarised, 5 steps): 48 s on 4 vCPUs (Intel Xeon 6975P-C).", "PBEsol+U single point with band energies, 2 runs (30 atoms, 144 k-points, spin-polarised): 28 s (bands at 48 k-points) and 51 s (bands at 4 k-points) on 16 vCPUs.", "PBEsol+U DFPT permittivity and Born charges with their ground state (30 atoms, 36 k-points, 36-point k-mesh for the field's response in a reduced basis, spin-polarised): 2.6 min on one H100 GPU.", "phono3py and FourPhonon, phonon Boltzmann transport with three-phonon scattering and randomly sampled four-phonon processes, after a fit of force constants to given forces (30 atoms, 147 three-phonon q-points): 4.0 min on 16 vCPUs (AMD EPYC).", "Together these used 9.6 vCPU-hours and 3.1 min of an H100."]}}